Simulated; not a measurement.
{"formula": "CdZnSe2", "space_group": "Pmn2_1", "property": "band gap", "method": {"name": "HSE06, without phonons or spin–orbit coupling, but for the values that name the coupling", "program": "dft", "known_error": "In our tests on 150 semiconductors to which it gave 1 to 4 eV, HSE06 missed the measured gap by 0.3 eV on average, and was up to about 1 eV too narrow in ionic ones."}, "notes": ["In our tests on 16 gaps under 4 eV, HSE06 with the coupling was 0.2 eV narrower than measured on average, and it can be 1 eV narrower in an ionic crystal."], "values": {"band_gap_eV": 1.85, "gap_type": "direct", "valence_top_at": "Γ", "conduction_bottom_at": "Γ", "least_direct_gap_eV": 1.85, "band_gap_with_spin_orbit_eV": 1.78}, "measured": ["Measured on ZnCdSe2 (alloy, F-43m): band gap 2.1 eV (experimental value quoted from Adachi's 2009 compilation)."], "structure": {"cell": {"a": 4.119, "b": 7.26, "c": 6.751}, "sites": [["Cd", "2a", 0, 0.0935, 0], ["Zn", "2a", 0, 0.4228, 0.4973], ["Se", "2a", 0, 0.1042, 0.6106], ["Se", "2a", 0, 0.4351, 0.1325]], "relaxed_in": "r²SCAN+rVV10", "starting_structure": "a calculated one from the Alexandria database"}, "ground_state": {"method": "r²SCAN+rVV10", "program": "dft", "energy_above_hull_meV_per_atom": 17, "band_gap_eV": 1.32, "magnetic_order": "none"}, "notes_on_the_results": {"notes": ["The gap with spin–orbit coupling is HSE06's, less the 0.07 eV that the coupling takes from the gap in r²SCAN on this structure.", "The remaining notes are on the crystal's structure and ground state.", "Another structure of this formula, one built by analogy in space group I-42d, lies 13 meV per atom below the crystal."]}, "run_times": {"this_property": ["HSE06 single point with band energies (8 atoms, 108 k-points, bands at 2 k-points): 35 s on 16 vCPUs (AMD EPYC).", "r²SCAN single point, 2 runs (8 atoms): 6 s (54 k-points) and 13 s (180 k-points) on 4 vCPUs (AMD EPYC).", "r²SCAN single point with band energies, 2 runs (8 atoms, 54 k-points): 7 s (bands at 4 k-points) and 13 s (bands at 78 k-points) on 4 vCPUs (AMD EPYC).", "r²SCAN+SOC single point with band energies (8 atoms, 54 k-points, with a search for the band edges over many further k-points): 30 s on 16 vCPUs (AMD EPYC).", "Together these used 20 vCPU-minutes.", "Of these, the runs added for a study of the band edges with spin–orbit coupling (methods run: r²SCAN, r²SCAN+SOC) used 11 vCPU-minutes.", "A calculation may also rest on runs that weren't added for it."]}}